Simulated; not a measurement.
{"formula": "ZnS", "space_group": "P6_3mc", "property": "relaxed structure and ground state", "method": {"name": "LAK", "program": "VASP 6.6.1", "in_general": "The crystal is relaxed with density functional theory in VASP, a plane-wave PAW code, using LAK, a meta-GGA functional, with spin. DFT starts from a learned potential's guess (PET-MAD or PET-OMat) where that lies near the starting structure, and from the starting structure too where the guess goes far. A few collinear magnetic orders are tried wherever a moment survives, and the relaxation keeps the starting symmetry unless such an order lowers it. All this is at 0 K, for perfectly ordered crystals, without zero-point energy, spin–orbit coupling, a Hubbard U or long-range dispersion forces. VASP gives the energies, forces and stresses, and our own optimiser moves the atoms and the cell, with the stress corrected for the finite cutoff."}, "structure": {"cell": {"a": 3.853, "c": 6.335}, "sites": [["Zn", "2b", "1/3", "2/3", 0], ["S", "2b", "1/3", "2/3", 0.3735]], "relaxed_in": "LAK", "starting_structure": "a measured one from the Crystallography Open Database", "before_relaxation": {"space_group": "P6_3mc", "cell": {"a": 3.823, "c": 6.261}, "sites": [["Zn", "2b", "1/3", "2/3", 0], ["S", "2b", "1/3", "2/3", 0.3748]]}}, "values": {"volume_Å3_per_atom": 20.37, "density_g_per_cm3": 3.97, "formation_energy_eV_per_atom": -1.081, "band_gap_eV": 3.04, "least_direct_gap_eV": 3.04, "magnetic_order": "none"}, "measured": ["Measured at an unlisted temperature: a = 3.823 Å and c = 6.261 Å (Kisi and Elcombe, Acta Crystallographica C, 1989; COD 1100044). The relaxed volume is 2.8% larger. In the measured cell, the relaxed fractional coordinates put every atom within 0.01 Å of its measured place."], "notes_on_the_results": {"notes": ["Relaxed ZnS: space group P6_3mc, 4 atoms in the primitive cell, 20.37 Å³ per atom, 3.97 g/cm³", "Neighbours: Zn has 4 S (3 at 2.36 and 1 at 2.37 Å) [ZnS₄ tetrahedron]. S has 4 Zn (3 at 2.36 and 1 at 2.37 Å). The shortest Zn–Zn distance is 3.85 Å.", "Formation energy: −1.081 eV per atom, from hcp Zn (space group P6_3/mmc) and orthorhombic S₈ (space group Fddd).", "Magnetism: no moments survive from a start with parallel spins.", "Band gap (LAK): 3.04 eV, direct, at Γ."]}, "run_times": {"this_calculation": ["VASP, LAK single point, 2 runs (4 atoms): 43 s (75 k-points, spin-polarised, light settings) and 50 s (320 k-points) on 4 vCPUs (AMD EPYC).", "The learned potential PET-OMat, finite-difference Hessian to precondition DFT's relaxation (4 atoms): 9 s on 4 vCPUs (AMD EPYC).", "VASP, LAK relaxation (4 atoms, 75 k-points, 3 steps): 74 s on 4 vCPUs (AMD EPYC).", "VASP, LAK single point with band energies (4 atoms, 144 k-points, bands at 91 k-points): 2.4 min on 4 vCPUs (AMD EPYC).", "Together these used 21 vCPU-minutes."]}}